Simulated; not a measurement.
{"formula": "Ni", "space_group": "Fm-3m", "property": "sound speeds, the Debye temperature, and rough estimates of the thermal conductivity", "method": {"name": "Christoffel's equation for sound, starting from the crystal as relaxed in MS2", "program": "VASP 6.6.1", "in_general": "The elastic constants, from strained cells in the ground state's own method, give the speeds and the Debye temperature. Cahill's model gives the conductivity of a glass, and Slack's formula a rough one for the crystal, with no scattering calculated and the anharmonicity guessed from Poisson's ratio. In our test on 51 measured crystals, with r²SCAN's elastic constants, Slack's was typically off by a factor of 2.6, either way. The ground state's own program gives the stresses. Our own scripts fit the elastic constants to them, and apply the published formulas."}, "structure": {"cell": {"a": 3.471}, "sites": [["Ni", "4a", 0, 0, 0]], "relaxed_in": "MS2", "starting_structure": "a measured one from the Crystallography Open Database"}, "values": {"longitudinal_sound_speed_of_a_polycrystal_in_km/s": null, "shear_sound_speed_of_a_polycrystal_in_km/s": null, "Debye_mean_of_the_sound_speeds_in_km/s": null, "highest_sound_speed_in_any_direction_in_km/s": null, "lowest_sound_speed_in_any_direction_in_km/s": null, "acoustic_impedance_of_a_polycrystal_in_MRayl": null, "Debye_temperature_from_the_elastic_constants_in_K": null, "least_lattice_thermal_conductivity_at_300_K_by_Cahill's_model_in_W/(m_K)": null, "lattice_thermal_conductivity_at_300_K_by_Slack's_formula_in_W/(m_K)": null}, "notes_on_the_results": {"notes": ["Sound, from the elastic constants by VASP's MS2: not settled. A strained cell lies 0.5 meV per atom lower than it would if its stress were linear in the strain, so the stresses give no reliable elastic constants. That can happen where a strain lets an open shell's orbitals or spins settle into another state, or where the crystal is near an instability."]}, "run_times": {"this_calculation": ["The learned potential PET-OMat, finite-difference Hessian to precondition DFT's relaxation, 3 runs (1 atom): 1 s each on 4 vCPUs (AMD EPYC), summing to 3 s.", "VASP, MS2 relaxation in a fixed cell for the elastic constants, 3 runs (1 atom, 33×33×33 k-mesh, spin-polarised, 1 step): 1.9 to 16 min each on 16 vCPUs, summing to 32 min.", "Together these used 8.5 vCPU-hours."]}}